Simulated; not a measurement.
{"formula": "KAg2SbS4", "space_group": "I-42m", "property": "phonon spectrum", "method": {"name": "harmonic phonons by finite displacements in r²SCAN+rVV10", "program": "Our DFT code for the forces and phonopy 4.13 for the interpolation, with our own scripts for the force constants and sums", "known_error": "In our tests of r²SCAN, 11 of 136 crystals with a measured structure had an imaginary mode, and in 7 crystals whose lowest mode was at 20i to 73i cm⁻¹, VASP's lay within 9 cm⁻¹ of it."}, "notes": ["The force constants are from frozen waves at 4 distinct wavevectors, on a superlattice that is at least 12 Å across.", "The LO–TO splitting is from Born charges and ε∞ found by perturbation theory in our DFT code with r²SCAN.", "The optical frequencies at Γ are without the shift of the longitudinal modes.", "The zone's boundary is listed only where a wave doubles the cell.", "The dispersion's lines are in the reciprocal axes of the conventional cell, and run from Γ up to the wave that doubles the primitive cell. A point with * is interpolated, which is least sure for the lowest branches, and can make a real mode imaginary. At ζ = 0 the longitudinal modes have their shift for that direction.", "A negative frequency is an imaginary one.", "Wavevectors q are in the reciprocal axes of the conventional cell.", "The values leave out spin–orbit coupling.", "The remaining notes are on the crystal's structure and ground state.", "r²SCAN+rVV10 puts Cu's and Ag's filled d levels too high, so such a compound's gap is typically 0.6 to 1.1 eV too narrow, and can close."], "caution": "Some of these results are doubtful; see the notes after them.", "structure": {"cell": {"a": 6.865, "c": 8.349}, "sites": [["K", "2a", 0, 0, 0], ["Ag", "4d", 0, 0.5, 0.25], ["Sb", "2b", 0, 0, 0.5], ["S", "8i", 0.1996, 0.1996, 0.3409]], "relaxed_in": "r²SCAN+rVV10", "starting_structure": "a measured one from the Crystallography Open Database"}, "values": {"has_imaginary_modes": true, "most_imaginary_frequency_cm-1": -11, "most_imaginary_at": "Γ", "highest_frequency_cm-1": 392, "optical_frequencies_at_gamma_cm-1": [-11, 39, 39, 57, 75, 75, 109, 118, 118, 150, 150, 150, 169, 212, 218, 223, 223, 353, 364, 379, 379], "highest_longitudinal_frequency_at_gamma_cm-1": 392, "frequencies_at_zone_boundary_cm-1": {"q = (1/2, 1/2, 0)": [19, 26, 36, 43, 47, 51, 63, 84, 89, 103, 117, 120, 133, 143, 160, 168, 211, 217, 219, 233, 357, 373, 378, 378], "q = (0, 0, 1)": [23, 37, 37, 42, 59, 59, 74, 74, 83, 110, 129, 129, 136, 136, 153, 154, 177, 233, 233, 241, 353, 379, 379, 385], "q = (1/2, 0, 1/2)": [24, 30, 43, 45, 67, 67, 70, 73, 93, 98, 101, 114, 123, 135, 162, 178, 203, 216, 227, 236, 356, 372, 377, 384]}, "dispersion_cm-1": {"(ζ, 0, 0)": {"ζ = 0": [-11, 0, 0, 0, 39, 41, 57, 75, 75, 109, 118, 121, 150, 150, 155, 169, 212, 218, 223, 240, 353, 364, 379, 392], "ζ = 1/4*": [5, 15, 31, 43, 48, 54, 56, 74, 79, 107, 108, 119, 135, 144, 162, 173, 215, 217, 220, 240, 354, 367, 378, 388], "ζ = 1/2*": [17, 31, 34, 47, 66, 68, 71, 88, 88, 96, 102, 115, 123, 135, 163, 177, 197, 222, 224, 241, 356, 372, 379, 381], "ζ = 3/4*": [27, 27, 38, 52, 53, 68, 72, 79, 89, 105, 117, 126, 128, 131, 158, 171, 178, 229, 229, 241, 355, 377, 378, 382], "ζ = 1": [23, 37, 37, 42, 59, 59, 74, 74, 83, 110, 129, 129, 136, 136, 153, 154, 177, 233, 233, 241, 353, 379, 379, 385]}, "(ζ, ζ, 0)": {"ζ = 0": [-11, 0, 0, 0, 39, 41, 57, 75, 75, 109, 118, 121, 150, 150, 155, 169, 212, 218, 223, 240, 353, 364, 379, 392], "ζ = 1/24*": [-11, -4, 6, 15, 39, 42, 56, 74, 75, 108, 117, 121, 148, 150, 156, 170, 212, 218, 223, 239, 353, 364, 378, 392], "ζ = 1/8*": [-8, 16, 17, 37, 41, 47, 57, 72, 80, 107, 113, 119, 141, 147, 158, 173, 214, 217, 224, 237, 354, 366, 378, 390], "ζ = 1/4*": [12, 27, 32, 43, 44, 63, 67, 75, 89, 101, 101, 118, 133, 144, 159, 175, 214, 216, 228, 230, 355, 369, 376, 386], "ζ = 3/8*": [17, 33, 36, 44, 44, 51, 70, 85, 89, 99, 108, 121, 130, 143, 160, 172, 212, 217, 223, 232, 356, 374, 374, 382], "ζ = 1/2": [19, 26, 36, 43, 47, 51, 63, 84, 89, 103, 117, 120, 133, 143, 160, 168, 211, 217, 219, 233, 357, 373, 378, 378]}, "(0, 0, ζ)": {"ζ = 0": [-11, 0, 0, 0, 39, 39, 62, 75, 75, 111, 118, 118, 150, 150, 150, 193, 212, 218, 223, 223, 353, 379, 379, 385], "ζ = 1/4*": [-6, 12, 12, 22, 42, 42, 66, 73, 73, 107, 121, 121, 147, 147, 151, 191, 199, 225, 225, 226, 354, 379, 379, 384], "ζ = 1/2*": [14, 23, 23, 34, 50, 50, 71, 71, 79, 100, 126, 126, 140, 140, 153, 180, 185, 229, 229, 233, 355, 379, 379, 382], "ζ = 3/4*": [21, 33, 33, 39, 58, 58, 72, 72, 86, 103, 130, 130, 135, 135, 154, 162, 180, 232, 232, 239, 354, 379, 379, 383], "ζ = 1": [23, 37, 37, 42, 59, 59, 74, 74, 83, 110, 129, 129, 136, 136, 153, 154, 177, 233, 233, 241, 353, 379, 379, 385]}}, "density_of_states": {"bin_width_cm-1": 20, "percent_of_modes": [2, 10, 10, 10, 6, 9, 9, 3, 7, 2, 5, 10, 0, 0, 0, 0, 0, 4, 9, 4], "percent_imaginary": 0.1}, "mean_frequency_cm-1": null, "zero_point_energy_meV_per_atom": null, "vibrational_entropy_J_per_K_mol_atoms": null, "isochoric_heat_capacity_J_per_K_mol_atoms": null}, "ground_state": {"method": "r²SCAN+rVV10", "program": "our DFT code", "energy_above_hull_meV_per_atom": 8, "magnetic_order": "none"}, "notes_on_the_results": {"notes": ["There are imaginary modes at 1 of the 4 wavevectors that were calculated. The lowest calculated mode is 11i cm⁻¹ at Γ. It has 100% of its kinetic energy on Ag, and moves the atoms mostly along c. Ag moves furthest. So the crystal would probably distort at 0 K, unless zero-point motion prevents it. Heat can make such a structure stable, which harmonic phonons can't show.", "The sums over the modes don't count as values, since they need every mode to be real. With every imaginary mode, which is 0.1% of all, taken as a real one of the same size, the sums over the zone give a mean frequency of 157 cm⁻¹, a zero-point energy of 29.3 meV per atom, and at 298 K an entropy of 40.3 and a heat capacity of 23.3 J/(K·mol of atoms). The lowest gap in the spectrum runs from 241 to 353 cm⁻¹."]}, "run_times": {"this_property": ["Our DFT code, r²SCAN+rVV10 single point, 26 runs: from 24 s (8 atoms, 360 k-points) to 3.1 min (16 atoms, 180 k-points) on 4 vCPUs, summing to 34 min.", "Our DFT code, r²SCAN+rVV10 single point, 9 runs: from 15 s (8 atoms, 360 k-points) to 33 s (16 atoms, 180 k-points) on 16 vCPUs (AMD EPYC), summing to 3.4 min.", "Our DFT code, r²SCAN DFPT permittivity and Born charges with their ground state (8 atoms, 5×5×5 k-mesh, further k-points of its own for the field's response): 24 s on 16 vCPUs (AMD EPYC).", "phonopy, phonon spectrum and thermal properties from given force constants (8 atoms): 2 s on 4 vCPUs (Intel Xeon).", "phonopy, phonon density of states from given force constants (8 atoms): 2 s on 4 vCPUs (Intel Xeon).", "phonopy, phonon dispersion from given force constants (8 atoms): 1 s on 4 vCPUs (Intel Xeon).", "Together these used 3.3 vCPU-hours."]}}